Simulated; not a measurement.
{"formula": "KTlPaCl6", "space_group": "P-31c", "property": "electric field gradients and quadrupole couplings", "method": {"name": "r²SCAN+rVV10", "program": "dft", "known_error": "In our tests on 74 crystals, none a known magnet or with a U, 83 quadrupole couplings lay typically 10% from the measured ones, but small ones can be far off, and in four salts with nearly degenerate d orbitals Fe's Mössbauer splittings were mostly 1.6 to 3 times too large."}, "notes": ["The gradients are for atoms at rest. Vzz is the tensor's principal value of largest size. A coupling is the size of eQVzz/h, for the isotope's tabulated quadrupole moment Q (Stone, IAEA, INDC(NDS)-0833, 2021).", "Spin–orbit coupling is left out, which can move the gradients at and beside Tl and Pa. In our tests it moved some heavy elements' by next to nothing, and Bi's in Bi₂Se₃ by over half.", "We haven't compared a gradient at Tl with measurement, so the known error doesn't cover it.", "The gradients are those of the magnetic state, whose order, uneven filling of the orbitals or slight distortion can give a site a gradient or an asymmetry that the structure's symmetry forbids. Where it makes a site's atoms differ, the largest is given. An NQR line leaves out the hyperfine field of that order, which would split it.", "The remaining notes are on the crystal's structure and ground state.", "Few compounds of Pa have been made, so a missing competing phase is likelier than usual.", "A partly filled 5f shell has several states in r²SCAN, and a calculation can end in one that is up to 0.1 eV per atom above the lowest, with another gap and another ranking of the magnetic orders.", "r²SCAN puts the filled 5f levels of protactinium too high and the empty ones too low, so the real gap may be much wider than r²SCAN's, as it was by 1.5 to 2 eV in our tests of three dioxides.", "With spin–orbit coupling a gap in r²SCAN+rVV10 is usually too narrow, so it needn't be nearer the real one than the gap without.", "r²SCAN+rVV10 can choose the wrong magnetic order, or give one to a crystal that really has none."], "caution": "The crystal's structure or ground state is in some doubt; see the notes after the results.", "structure": {"cell": {"a": 7.682, "c": 11.959}, "sites": [["K", "2c", "1/3", "2/3", 0.25], ["Tl", "2b", 0, 0, 0], ["Pa", "2d", "2/3", "1/3", 0.25], ["Cl", "12i", 0.0448, 0.3843, 0.6252]], "relaxed_in": "r²SCAN+rVV10", "starting_structure": "a calculated one from the Alexandria database"}, "values": {"sites": {"K": {"Vzz_1e21_V_per_m2": 0.85, "asymmetry": 0.0, "isotope": "39K", "quadrupole_coupling_size_MHz": 1.23, "highest_NQR_line_MHz": 0.617}, "Tl": {"Vzz_1e21_V_per_m2": 5.1, "asymmetry": 0.0}, "Pa": {"Vzz_1e21_V_per_m2": null}, "Cl": {"Vzz_1e21_V_per_m2": 3.57, "asymmetry": 0.58, "Vzz_axis": "at 15° to its shortest bond (to Pa)", "isotope": "35Cl", "quadrupole_coupling_size_MHz": 7.04, "highest_NQR_line_MHz": 3.72}}}, "ground_state": {"method": "r²SCAN+rVV10", "program": "dft", "energy_above_hull_meV_per_atom": 33, "magnetic_order": "ferromagnetic", "kind_of_order_is_decided_in_this_method": false}, "notes_on_the_results": {"notes": ["In 10²¹ V/m², Vzz comes out as +6.18 (asymmetry 0.00) at Pa. That isn't given as a value, since the f shell may be partly filled, and this calculation can't be relied on for which of its orbitals are filled.", "By Löwdin's projections, Cl's p orbital along the axis of Vzz holds 1.73 electrons, and the two across it 1.84 each on average. These counts move charge from anions to cations, so they compare only between sites with like neighbours, and to about 0.03 electron. In our tests an imbalance of under 0.2 electron followed the gradient poorly.", "The remaining notes are on the crystal's structure and ground state.", "The ground state's moments on protactinium are the spins alone, without the orbital moments that spin–orbit coupling brings. The real moments on protactinium, and their order, may be quite different, or they may vanish.", "The magnetic order is undecided, since the lowest states are too close to rank with confidence. The spins lie 7.4 Å or more apart and hardly couple, so they would be paramagnetic at all but the lowest temperatures."]}, "run_times": {"this_property": ["r²SCAN+rVV10 single point with electric field gradients (18 atoms, 81 k-points, spin-polarised): 30 s on 16 vCPUs (Intel Xeon).", "r²SCAN+rVV10 single point (18 atoms, 81 k-points, spin-polarised): 48 s on 16 vCPUs (Intel Xeon).", "Together these used 21 vCPU-minutes."]}}